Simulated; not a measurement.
{"formula": "Ta2C", "space_group": "Pnnm", "property": "vacancy", "of": {"defect": "C vacancy", "charge": 0}, "method": {"name": "r²SCAN supercell, relaxed in a fixed cell", "program": "dft", "known_error": "In 25 pure metals the vacancy's energy was 0.3 eV from the measured one on average and up to 1.1 eV off; no alloy or metallic compound was checked, and of magnetic compounds only two oxides, whose O vacancies were 0.3 and 0.9 eV too high."}, "notes": ["It is in a supercell of 48 atoms that repeats every 9.6 Å.", "In the compound the chemical potential of C is at most its element's, and wherever it is lower, the vacancy costs less by as much.", "The values leave out spin–orbit coupling."], "values": {"formation_energy_with_its_atom_put_in_its_element_eV": 2.95, "the_same_with_no_atom_moved_eV": 3.05, "element_as": "graphite (space group P6_3/mmc)", "change_of_net_moment_muB": 0.0}, "structure": {"cell": {"a": 4.902, "b": 5.511, "c": 3.06}, "sites": [["Ta", "4g", 0.2419, 0.3449, 0], ["C", "2a", 0, 0, 0]], "relaxed_in": "r²SCAN", "starting_structure": "a calculated one from the Alexandria database"}, "ground_state": {"method": "r²SCAN", "program": "dft", "energy_above_hull_meV_per_atom": 44, "magnetic_order": "none"}, "notes_on_the_results": {"notes": ["Relaxing moves the nearest atoms: 6 Ta by 0.01 Å outwards.", "A learned potential (PET-OMat) gave DFT its first guess, and found no other low minimum by pushing the atoms around this vacancy.", "The remaining notes are on the crystal's structure and ground state.", "The crystal lies 44 meV per atom above another structure of this formula, a measured one (COD 8101059) in space group P-3m1."]}, "run_times": {"this_property": ["The learned potential PET-OMat, relaxations of a supercell with a vacancy (47 atoms, 1 defect position): 20 s on 16 vCPUs (AMD EPYC).", "r²SCAN relaxation in a fixed cell, 2 runs (3×3×3 k-mesh): 28 s (48 atoms, 4 steps) and 31 s (47 atoms, 6 steps) on 16 vCPUs (Intel Xeon).", "r²SCAN single point, 4 runs (47 atoms): from 19 s (3×3×3 k-mesh) to 64 s (6×6×6 k-mesh) on 16 vCPUs (Intel Xeon), summing to 2.4 min.", "r²SCAN single point, 2 runs (6 atoms): 9 s (216 k-points) and 30 s (1,728 k-points) on 4 vCPUs (Intel Xeon).", "Together these used 63 vCPU-minutes.", "Its runs, timed or not, include those on the perfect crystal, but not any shared ones behind its element's energy."]}}